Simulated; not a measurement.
{"formula": "NaLiIrCl6", "space_group": "P-31c", "property": "Mössbauer parameters", "of": {"nucleus": "193Ir"}, "method": {"name": "r²SCAN", "program": "dft", "known_error": "These runs use the DFT code's usual PAW data, as the ground state did."}, "notes": ["The hyperfine field rests on the calculated magnetic order, leaves out its orbital and dipolar parts, which can be as large, and isn't given as a value. It has hardly been tested at this nucleus, and may be several times off.", "Spin–orbit coupling is left out, which can move the gradients at and beside Ir. In our tests it moved some heavy elements' by next to nothing, and Bi's in Bi₂Se₃ by over half.", "The gradients are those of the magnetic state, whose order, uneven filling of the orbitals or slight distortion can give a site a gradient or an asymmetry that the structure's symmetry forbids.", "The gradient at Ir depends on how its open d shell is filled, which spin–orbit coupling, left out here, can change. In our tests on four salts of Fe with nearly degenerate d orbitals, the splittings were mostly 1.6 to 3 times too large.", "The remaining notes are on the crystal's structure and ground state.", "Without a U, r²SCAN can turn an insulating oxide or halide with moments into a metal.", "The magnetic orders were compared without spin–orbit coupling, which is strong on Ir, and can change which is lowest.", "r²SCAN can give a metal moments that are too large, or that the real one lacks, and can choose the wrong order."], "caution": "The crystal's structure or ground state is in some doubt; see the notes after the results.", "structure": {"cell": {"a": 6.333, "c": 11.803}, "sites": [["Na", "2b", 0, 0, 0], ["Li", "2c", "1/3", "2/3", 0.25], ["Ir", "2d", "2/3", "1/3", 0.25], ["Cl", "12i", 0.0249, 0.3719, 0.637]], "relaxed_in": "r²SCAN", "starting_structure": "a calculated one from the Alexandria database"}, "values": {"sites": {"Ir": {"isomer_shift_mm_per_s": -1.17, "quadrupole_splitting_mm_per_s": 4.33, "Vzz_1e21_V_per_m2": 28.0, "asymmetry": 0, "Vzz_axis": "along c", "contact_hyperfine_field_T": null}}}, "ground_state": {"method": "r²SCAN", "program": "dft", "energy_above_hull_meV_per_atom": 15, "magnetic_order": "ferromagnetic", "kind_of_order_is_decided_in_this_method": false}, "notes_on_the_results": {"notes": ["The parameters are for atoms at rest. Velocities are for the γ ray of 73 keV. The splitting has the sign of eQVzz, for the ground level's tabulated quadrupole moment Q of +751 mb (Stone, IAEA, INDC(NDS)-0833, 2021).", "At Ir the calculation gives a contact hyperfine field of −21.8 T, counted as positive along the crystal's net spin moment.", "By Löwdin's projections in the DFT code, Ir's d orbitals hold 7.38 electrons, and dxy + dx²−y² − (dxz + dyz)/2 − dz² is +0.36, with z along the axis of Vzz. These counts move charge from anions to cations, so they compare only between sites with like neighbours, and to about 0.03 electron. A positive imbalance makes Vzz more positive, but uneven p orbitals, which aren't counted, often outweigh it.", "The isomer shift is against Ir metal, from the density at the nucleus by a straight line that is fitted to the measured shifts of 7 sites. So few sites make the known error itself unsure, and five of them are complex ions, which we calculated in salts of our own choice.", "The remaining notes are on the crystal's structure and ground state.", "The magnetic order is undecided, since the lowest states are too close to rank with confidence.", "The Ir ions lie on a symmetry axis and, by a rough count from the net moment, may have their d level partly filled. Uniform strains that split it led to no clearly lower state, but no run started from a Jahn–Teller distortion that alternates from ion to ion. So r²SCAN could have missed a gap that needs such a distortion, or an order of the orbitals or charges.", "We don't give the band gap with spin–orbit coupling, which is in doubt."]}, "run_times": {"this_property": ["r²SCAN single point with electric field gradients (18 atoms, 600 k-points, spin-polarised): 69 s on 16 vCPUs (Intel Xeon).", "r²SCAN single point with electric field gradients on a coarser k-mesh as a check (18 atoms, 320 k-points, spin-polarised): 3.1 min on 4 vCPUs (Intel Xeon).", "r²SCAN single point (18 atoms, 384 k-points, spin-polarised): 79 s on 16 vCPUs (Intel Xeon).", "Together these used 52 vCPU-minutes."]}}